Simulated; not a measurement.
{"formula": "Ta3S2", "space_group": "Aem2", "property": "vacancy", "of": {"defect": "Ta vacancy", "site": ["Ta", "8d", 0.1045, 0.1082, 0.2519], "charge": 0}, "method": {"name": "r²SCAN supercell, relaxed in a fixed cell", "program": "dft", "known_error": "In 25 pure metals the vacancy's energy was 0.3 eV from the measured one on average and up to 1.1 eV off; no alloy or metallic compound was checked, and of magnetic compounds only two oxides, whose O vacancies were 0.3 and 0.9 eV too high."}, "notes": ["It is in a supercell of 60 atoms that repeats every 9.4 Å.", "In the compound the chemical potential of Ta is at most its element's, and wherever it is lower, the vacancy costs less by as much.", "An element's sites are numbered in the order in which the structure lists them.", "The values leave out spin–orbit coupling."], "caution": "The crystal's structure or ground state is in some doubt; see the notes after the results.", "structure": {"cell": {"a": 7.498, "b": 17.325, "c": 5.645}, "sites": [["Ta", "4c", 0.0055, 0.25, 0], ["Ta", "4c", 0.3423, 0.25, 0.2668], ["Ta", "8d", 0.1045, 0.1082, 0.2519], ["Ta", "8d", 0.2802, 0.1669, 0.7446], ["S", "8d", 0.1717, 0.0412, 0.8774], ["S", "8d", 0.4154, 0.1172, 0.375]], "relaxed_in": "r²SCAN", "starting_structure": "a measured one from the Crystallography Open Database"}, "values": {"formation_energy_with_its_atom_put_in_its_element_eV": 4.11, "the_same_with_no_atom_moved_eV": 5.13, "element_as": "bcc Ta (space group Im-3m)", "change_of_net_moment_muB": 0.0}, "ground_state": {"method": "r²SCAN", "program": "dft", "energy_above_hull_meV_per_atom": 0, "magnetic_order": "none"}, "notes_on_the_results": {"notes": ["Of the sites that DFT relaxed, the cheapest is Ta3.", "Relaxing moves the nearest atoms: 4 S by between 1.42 Å inwards and 0.15 Å outwards. The distances that shorten by 0.4 Å or more, to under 3.6 Å, are 1 S–Ta from 3.89 to 2.48 Å, 1 S–Ta from 4.53 to 3.01 Å, 1 S–Ta from 4.42 to 3.22 Å, 1 S–Ta from 5.22 to 3.35 Å, 1 S–S from 3.60 to 3.04 Å and 1 S–S from 3.82 to 3.13 Å.", "A learned potential (PET-OMat) gave DFT its first guesses. It also pushed the atoms around this vacancy to look for other minima, and the lowest that it reached in that way led DFT to the form that counts. Such a search can miss a still lower one. Also relaxed: Ta2, 0.30 eV higher (its largest move is S's 0.53 Å); Ta4 from a pushed guess, 0.57 eV higher (its largest move is S's 1.61 Å and its tightest new contact is S–Ta at 2.57 Å); Ta3 from its first guess, 0.73 eV higher (its largest move is S's 0.10 Å); Ta4 from its first guess, 0.83 eV higher. A further site was relaxed only with that potential, which puts Ta1 higher, though it can misrank them.", "The remaining notes are on the crystal's structure and ground state.", "The ground state's bands, in r²SCAN, touch or overlap only slightly, and that functional can close a real gap."]}, "run_times": {"this_property": ["The learned potential PET-OMat, relaxations of a supercell with a vacancy (59 atoms, 4 defect positions): 52 s on 16 vCPUs (AMD EPYC).", "r²SCAN relaxation in a fixed cell, 7 runs (18 k-points): from 4.7 min (59 atoms, 6 steps) to 22 min (59 atoms, 13 steps) on 16 vCPUs, summing to 68 min.", "r²SCAN single point, 17 runs: from 61 s (20 atoms, 432 k-points) to 14 min (59 atoms, 144 k-points) on 16 vCPUs, summing to 79 min.", "r²SCAN single point (20 atoms, 54 k-points): 60 s on 4 vCPUs (Intel Xeon).", "Together these used 40 vCPU-hours.", "Its runs, timed or not, include those on the perfect crystal, but not any shared ones behind its element's energy."]}}